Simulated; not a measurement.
{"formula": "ZrCo2", "space_group": "Fd-3m", "property": "relaxed structure and ground state", "method": {"name": "BEEF-vdW", "program": "VASP 6.6.1", "in_general": "The crystal is relaxed with density functional theory in VASP, a plane-wave PAW code, using BEEF-vdW, a nonlocal van der Waals functional that was trained on molecules, solids and surfaces, with spin. DFT starts from a learned potential's guess (PET-MAD or PET-OMat) where that lies near the starting structure, and from the starting structure too where the guess goes far. A few collinear magnetic orders are tried wherever a moment survives, and the relaxation keeps the starting symmetry unless such an order lowers it. All this is at 0 K, for perfectly ordered crystals, without zero-point energy, spin–orbit coupling or a Hubbard U. VASP gives the energies, forces and stresses, and our own optimiser moves the atoms and the cell, with the stress corrected for the finite cutoff."}, "structure": {"origin_choice": 2, "cell": {"a": 6.95}, "sites": [["Zr", "8a", 0.125, 0.125, 0.125], ["Co", "16d", 0.5, 0.5, 0.5]], "relaxed_in": "BEEF-vdW", "starting_structure": "a measured one from the Crystallography Open Database", "before_relaxation": {"space_group": "Fd-3m", "origin_choice": 2, "cell": {"a": 6.933}, "sites": [["Zr", "8a", 0.125, 0.125, 0.125], ["Co", "16d", 0.5, 0.5, 0.5]]}}, "values": {"volume_Å3_per_atom": 13.99, "density_g_per_cm3": 8.27, "formation_energy_eV_per_atom": -0.286, "band_gap_eV": 0.0, "magnetic_order": "ferromagnetic", "net_spin_moment_μB_per_formula_unit": 1.15, "largest_atomic_spin_moment_μB": 0.79}, "measured": ["Measured at an unlisted temperature: a = 6.933 Å (Journal of Alloys and Compounds 356, 69, 2003; COD 1532069). The relaxed volume is 0.7% larger."], "notes_on_the_results": {"notes": ["Relaxed ZrCo₂: space group Fd-3m, 6 atoms in the primitive cell, 13.99 Å³ per atom, 8.27 g/cm³", "Neighbours: Zr has 12 Co at 2.88 Å and 4 Zr at 3.01 Å. Co has 6 Co at 2.46 Å and 6 Zr at 2.88 Å [icosahedron].", "Formation energy: −0.286 eV per atom, from hcp Zr (space group P6_3/mmc) and ferromagnetic hcp Co (space group P6_3/mmc).", "Magnetism: ferromagnetic, with a net moment of 1.15 μB per formula unit (μ₀M = 0.319 T). The moments within atomic spheres, whose radii are about 0.4 of each atom's shortest bond and so grow with it, are Zr −0.23, Co 0.79 μB.", "This is the lowest state found from six collinear starts. On the structure relaxed from parallel spins, rougher runs with fewer k-points give the states these energies in meV per Co, by the share of Co–Co pairs that are opposed: parallel, 0; no moments, +10.1; 1/4 at 2.46 Å (0.4 μB on Co), +11.9. With each relaxed and with the full k-points, the best other state lies 10.9 meV per Co higher.", "Band gap (BEEF-vdW): none, so it is a metal. The density of states at the Fermi level, averaged over about 0.1 eV, is 1.31 per eV per atom. Its spin polarisation is 49%, in favour of the minority spin."]}, "run_times": {"this_calculation": ["VASP, BEEF-vdW single point, 11 runs: from 30 s (6 atoms, 4×4×4 k-mesh, spin-polarised, light settings) to 12 min (12 atoms, 256 k-points, spin-polarised, light settings) on 16 vCPUs (AMD EPYC), summing to 35 min.", "The learned potential PET-OMat, finite-difference Hessian to precondition DFT's relaxation, 3 runs (6 atoms): 6 to 11 s each on 4 vCPUs (AMD EPYC), summing to 25 s.", "VASP, BEEF-vdW relaxation, 3 runs (6 atoms, 6×6×6 k-mesh, 3 steps): from 2.9 min (spin-polarised) to 3.7 min on 16 vCPUs (AMD EPYC), summing to 10 min.", "VASP, BEEF-vdW single point with band energies (6 atoms, 8×8×8 k-mesh, bands at 68 k-points, spin-polarised): 3.0 min on 16 vCPUs (AMD EPYC).", "Together these used 13 vCPU-hours."]}}